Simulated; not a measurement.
{"formula": "Sr2BiFeO6", "space_group": "P2_1/c", "property": "relaxed structure and formation energy", "method": {"name": "r²SCAN+U (U = 2.5 eV on Fe)", "program": "dft", "known_error": "On oxides and halides with a U in our tests, it missed measured formation enthalpies by 0.03 eV per atom and volumes by 1% on average. Its competing phases and elements may have used any of our builds. Put on one zero, their energies agreed within 0.13 meV per atom in nine of ten, but about one magnetic run in fifty ended in another state."}, "notes": ["A learned potential took the relaxation's first steps, and DFT finished it. No distortion of lower symmetry was looked for, except any that an order of spins or orbitals brings, so the crystal may be unstable against one.", "The values with spin–orbit coupling rest on a further run, with no atom moved and the spins started along c. All the others leave it out. In our tests on four compounds of Pb, formation energies lay 0.12 eV per atom below measured enthalpies on average without the coupling, and 0.03 below with it.", "The hull is built from a list of measured and predicted phases of these elements, in the same method. Most of those were relaxed by a learned potential and then loosely by DFT, which in a few left the potential's cell as it was.", "The energies of the metals with a U, and of O₂, F₂ and Cl₂, each have a shift that is fitted to measured formation enthalpies.", "A label such as O1 counts that element's sites, in the structure's order.", "The formation energy is relative to fcc Sr (ferromagnetic in r²SCAN, unlike the real metal; the moments lower that metal by about 8 meV per Sr atom), rhombohedral Bi, Fe's fitted energy and O₂'s fitted energy.", "In our tests on oxides, the gap in r²SCAN with a U missed measured ones by 0.5 eV on average, and was about as often too wide as too narrow.", "r²SCAN+U can choose the wrong magnetic order, or give one to a crystal that really has none."], "values": {"formation_energy_eV_per_atom": -2.186, "energy_above_hull_meV_per_atom": 0, "band_gap_eV": 1.15, "gap_is_direct": false, "least_direct_gap_eV": 1.25, "density_g_per_cm3": 6.72, "volume_Å3_per_atom": 13.26, "magnetic_order": "antiferromagnetic", "kind_of_order_is_decided_in_this_method": true, "net_moment_μB_per_formula_unit": 0.0, "formation_energy_with_spin_orbit_eV_per_atom": -2.14, "band_gap_with_spin_orbit_eV": 1.17, "dimensions_of_bonding": 3, "is_polar": false, "nearest_neighbours_Å": {"Fe–O": 2.01, "Bi–O": 2.1, "Sr–O": 2.53}, "neighbours": {"Sr": "10 O at 2.53 to 3.22 Å [2 more O at 3.34 to 3.36 Å]", "Bi": "6 O (4 at 2.10 and 2 at 2.11 Å) [BiO₆ octahedron]", "Fe": "6 O (2 at 2.01 and 4 at 2.02 Å) [FeO₆ octahedron]", "O1": "1 Fe at 2.01 Å, 1 Bi at 2.10 Å (Fe–O–Bi 158°) and 4 Sr (2 at 2.53 to 2.66 and 2 at 3.13 to 3.22 Å)", "O2": "1 Fe at 2.02 Å, 1 Bi at 2.10 Å (Fe–O–Bi 158°) and 3 Sr (1 at 2.54, 1 at 2.76 and 1 at 2.85 Å)", "O3": "1 Fe at 2.02 Å, 1 Bi at 2.11 Å (Fe–O–Bi 158°) and 3 Sr (1 at 2.54, 1 at 2.77 and 1 at 2.84 Å)"}, "shortest_distances_of_other_pairs_Å": {"Sr–Fe": 3.37, "Sr–Bi": 3.38}, "lowest_mixture_of_other_formulas": [{"formula": "Sr2Bi2O7", "space_group": "Imma", "share_of_atoms": 0.55, "formation_energy_eV_per_atom": -1.969, "structure_is_by_analogy": true}, {"formula": "Sr2Fe2O5", "space_group": "Ima2", "share_of_atoms": 0.45, "formation_energy_eV_per_atom": -2.415}], "energy_above_that_mixture_meV_per_atom": -16}, "structure": {"cell": {"a": 5.726, "b": 5.735, "c": 9.886, "beta": 125.24}, "sites": [["Sr", "4e", 0.2567, 0.0287, 0.7507], ["Bi", "2a", 0, 0, 0], ["Fe", "2d", 0.5, 0, 0.5], ["O", "4e", 0.1898, 0.013, 0.2559], ["O", "4e", 0.2571, 0.7122, 0.0349], ["O", "4e", 0.3237, 0.2223, 0.0354]], "relaxed_in": "r²SCAN+U (U = 2.5 eV on Fe)", "before_relaxation": {"source": "a calculated one from the Alexandria database", "space_group": "P2_1/c", "cell": {"a": 5.79, "b": 5.818, "c": 10.014, "beta": 125.15}, "sites": [["Sr", "4e", 0.2585, 0.0348, 0.7509], ["Bi", "2a", 0, 0, 0], ["Fe", "2d", 0.5, 0, 0.5], ["O", "4e", 0.1815, 0.0185, 0.2566], ["O", "4e", 0.2585, 0.7079, 0.0394], ["O", "4e", 0.3333, 0.22, 0.0401]]}}, "notes_on_the_results": {"notes": ["Through its 10 O, Sr shares faces with 2 Sr, 2 Bi and 2 Fe, edges with 4 Sr, 2 Bi and 2 Fe, and corners with 8 Sr. Through its 6 O, Bi shares faces with 4 Sr, edges with 4 Sr, and corners with 6 Fe. Through its 6 O, Fe shares faces with 4 Sr, edges with 4 Sr, and corners with 6 Bi.", "Learned potentials relaxed some other structures of this formula and put them higher, and DFT didn't calculate them. The nearest is in space group Fm-3m, and is estimated to lie about 70 meV per atom higher.", "The relaxed crystal is itself among the listed phases, one from Alexandria.", "Occupations of the d shells' natural orbitals, out of 1 for each spin, with U = 2.5 eV on Fe: Fe, majority 1.00 × 3, 0.98, 0.97 and minority 0.25 × 2, 0.11, 0.10 × 2.", "The band gap is indirect, from the zone-boundary point k = (0, 0, 0.5) to the zone-boundary point k = (0.5, 0.5, 0). The least direct gap lies at Γ. Here k is in the reciprocal axes of the conventional cell."]}, "run_times": {"relaxation_and_ground_state": ["The learned potential PET-OMat, first guess at the structure, which DFT may not use (20 atoms): 9 s on 4 vCPUs (AMD EPYC).", "r²SCAN+U single point, 3 runs (20 atoms): from 18 s (36 k-points, spin-polarised) to 23 s (72 k-points, light settings) on 4 vCPUs (AMD EPYC), summing to 63 s.", "r²SCAN+U single point, 12 runs (spin-polarised): from 11 s (20 atoms, 72 k-points, light settings) to 30 s (20 atoms, 192 k-points) on 16 vCPUs (AMD EPYC), summing to 3.8 min.", "r²SCAN+U relaxation, 2 runs (20 atoms, spin-polarised, 5 steps): 16 s (36 k-points) and 21 s (72 k-points) on 16 vCPUs (AMD EPYC).", "r²SCAN+U single point with band energies, 3 runs (20 atoms, spin-polarised): from 15 s (24 k-points, bands at 12 k-points) to 55 s (150 k-points, bands at 147 k-points) on 16 vCPUs (AMD EPYC), summing to 1.7 min.", "r²SCAN+U+SOC single point with band energies (20 atoms, 24 k-points, bands at 12 k-points): 57 s on 16 vCPUs (AMD EPYC).", "Together these used 2.0 vCPU-hours."]}}